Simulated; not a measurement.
{"formula": "Cr2Pd8Si", "space_group": "Immm", "property": "relaxed structure and formation energy", "method": {"name": "r²SCAN", "program": "dft", "known_error": "On magnetic metals in our tests, it missed measured formation enthalpies by 0.08 eV per atom and volumes by 2% on average. Its competing phases and elements may have used any of our builds. Put on one zero, their energies agreed within 0.13 meV per atom in nine of ten, but about one magnetic run in fifty ended in another state."}, "notes": ["A learned potential took the relaxation's first steps, and DFT finished it. No distortion of lower symmetry was looked for, except any that an order of spins or orbitals brings, so the crystal may be unstable against one.", "The hull is built from a list of measured and predicted phases of these elements, in the same method. Most of those were relaxed by a learned potential and then loosely by DFT, which in a few left the potential's cell as it was.", "In our tests the cohesive energies of 22 transition metals missed by 0.4 eV per atom on average, and a compound carries its elements' errors in proportion.", "The states at the Fermi level are averaged over about 0.1 eV.", "A label such as Pd1 counts that element's sites, in the structure's order.", "Our list of phases has no other structure of this formula, so none was compared.", "r²SCAN puts the magnetic metals Cr, Fe and Co too low in energy beside many of their compounds, so one that has been made can seem unstable, most of all where that element is among its competing phases. In our tests, the formation energies of CoSb, Co₂P, Zr₂Co, HfCo₂, FeGe, FeSi and Cr₃Si lay about 0.1 to 0.2 eV per atom above measured ones, but those of Pt's alloys with Cr or Fe (CrPt₃, FePt, FePt₃ and Fe₃Pt) lay about as far below.", "A non-collinear magnetic order, of which none was calculated, may be lower.", "r²SCAN can give a metal moments that are too large, or that the real one lacks, and can choose the wrong order."], "caution": "Some of these results are doubtful; see the notes after them.", "values": {"formation_energy_eV_per_atom": -0.256, "energy_above_hull_meV_per_atom": 67, "cohesive_energy_eV_per_atom": 4.3, "band_gap_eV": 0.0, "states_at_fermi_level_per_eV_per_atom": 0.67, "unenhanced_sommerfeld_coefficient_mJ_per_K2_per_mol_of_atoms": 1.57, "density_g_per_cm3": 9.89, "volume_Å3_per_atom": 15.01, "magnetic_order": "antiferromagnetic", "kind_of_order_is_decided_in_this_method": true, "net_moment_μB_per_formula_unit": 0.0, "dimensions_of_bonding": 3, "is_polar": false, "nearest_neighbours_Å": {"Pd–Si": 2.31, "Cr–Pd": 2.69, "Pd–Pd": 2.7}, "neighbours": {"Cr": "12 Pd at 2.69 to 2.87 Å [anticuboctahedron]", "Pd1": "2 Si at 2.63 Å, 8 Pd (1 at 2.80, 2 at 2.83 and 5 at 2.84 Å) and 2 Cr at 2.87 Å", "Pd2": "8 Pd (6 at 2.74 and 2 at 2.83 Å) and 4 Cr (2 at 2.76 and 2 at 2.82 Å) [anticuboctahedron]", "Pd3": "1 Si at 2.31 Å, 3 Cr (2 at 2.69 and 1 at 2.75 Å) and 7 Pd at 2.70 to 2.94 Å", "Si": "8 Pd (4 at 2.31 and 4 at 2.63 Å) [cube]"}, "shortest_distances_of_other_pairs_Å": {"Cr–Cr": 3.92}, "lowest_mixture_of_other_formulas": [{"formula": "Cr3Pd7", "space_group": "C2/m", "share_of_atoms": 0.455, "formation_energy_eV_per_atom": -0.159, "structure_is_from": "Alexandria"}, {"formula": "Pd3Si", "space_group": "Pnma", "share_of_atoms": 0.364, "formation_energy_eV_per_atom": -0.608, "structure_is_from": "the Materials Project"}, {"formula": "CrPd3", "space_group": "Pm-3m", "share_of_atoms": 0.182, "formation_energy_eV_per_atom": -0.161, "structure_is_from": "the Materials Project"}], "energy_above_that_mixture_meV_per_atom": 67}, "structure": {"cell": {"a": 4.426, "b": 5.638, "c": 13.232}, "sites": [["Cr", "4i", 0, 0, 0.1897], ["Pd", "4g", 0, 0.2479, 0], ["Pd", "4j", 0.5, 0, 0.3149], ["Pd", "8l", 0, 0.2607, 0.3657], ["Si", "2c", 0.5, 0.5, 0]], "relaxed_in": "r²SCAN", "before_relaxation": {"source": "a calculated one from the Alexandria database", "space_group": "Immm", "cell": {"a": 4.424, "b": 5.676, "c": 13.4}, "sites": [["Cr", "4i", 0, 0, 0.1889], ["Pd", "4g", 0, 0.2473, 0], ["Pd", "4j", 0.5, 0, 0.3146], ["Pd", "8l", 0, 0.2605, 0.3647], ["Si", "2c", 0.5, 0.5, 0]]}}, "notes_on_the_results": {"notes": ["The formation energy is relative to antiferromagnetic bcc Cr, fcc Pd (ferromagnetic in r²SCAN, unlike the real metal; the moments lower that metal by about 10 meV per Pd atom) and diamond Si.", "In its magnetic order, a distortion strains the crystal by up to 0.5% and shifts atoms by up to 0.02 Å, which is averaged out in the structure that is given."]}, "run_times": {"relaxation_and_ground_state": ["The learned potential PET-OMat, first guess at the structure, which DFT may not use (11 atoms): 6 s on 4 vCPUs (AMD EPYC).", "r²SCAN single point, 6 runs (11 atoms, spin-polarised): from 18 s (64 k-points) to 30 s (200 k-points, light settings) on 4 vCPUs (Intel Xeon), summing to 2.5 min.", "r²SCAN single point, 12 runs (spin-polarised): from 10 s (22 atoms, 100 k-points, light settings) to 60 s (22 atoms, 288 k-points) on 16 vCPUs, summing to 5.3 min.", "r²SCAN relaxation, 3 runs (spin-polarised): from 25 s (11 atoms, 240 k-points, 6 steps) to 76 s (22 atoms, 135 k-points, 6 steps) on 16 vCPUs (Intel Xeon), summing to 2.2 min.", "r²SCAN single point with band energies (22 atoms, 288 k-points, bands at 206 k-points, spin-polarised): 2.6 min on 16 vCPUs (Intel Xeon).", "Together these used 2.9 vCPU-hours."]}}